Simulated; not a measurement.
{"formula": "Mg2CdSeS2", "space_group": "Cmc2_1", "property": "Seebeck coefficient against doping and temperature", "of": {"carriers": "electrons"}, "method": {"name": "Boltzmann equation at a constant relaxation time, on r²SCAN's bands with spin–orbit coupling and without rVV10", "program": "The DFT code and BoltzTraP2 26.3.1", "known_error": "In our only tests with gaps over 1 eV in r²SCAN, on three oxides and TiCoSb, whose gaps reach 2.2 eV, it fell short of all 14 measured coefficients, typically by a third."}, "notes": ["BoltzTraP2 interpolated the bands from 115 k-points that symmetry leaves distinct, and misses further points near the edges by about 1 meV.", "Each mass is that of one parabolic band with as many electrons and the same conductivity or Seebeck coefficient.", "The values without an axis are for grains of all orientations side by side.", "While one sign of carrier conducts, the coefficient depends on how the relaxation time changes with energy, and not on its length. The second set of values has scattering in proportion to the density of states, which in doped crystals missed measurements by more, nearly always falling short, and sometimes had the wrong sign.", "The highest power factor is sought among the dopings of 10¹⁷ to 10²¹ per cm³ that give the coefficient the carriers' own sign, and leave the Fermi level within 0.5 eV of the gap.", "Doping only moves the Fermi level in the static crystal's bands, which is crude at 10²¹ per cm³. Phonon drag and polarons are left out, and whether the crystal can be so doped or so heated isn't calculated.", "The remaining notes are on the crystal's structure and ground state.", "The gap in r²SCAN+rVV10 is typically 20 to 30% too narrow, by our tests."], "caution": "Some of these results are doubtful; see the notes after them.", "values": {"net_doping_per_cm3": [1e+18, 1e+19, 1e+20, 1e+21], "seebeck_coefficient_microvolt_per_K": {"300 K": [-315, -137, -37, null], "600 K": [-405, -215, -72, null], "900 K": [-460, -266, -103, null]}, "seebeck_coefficient_with_scattering_by_density_of_states_microvolt_per_K": {"300 K": [-265, -99, -17, null], "600 K": [-353, -167, -37, null], "900 K": [-404, -212, -58, null]}, "seebeck_coefficient_by_axis_microvolt_per_K": {"a": {"300 K": [-315, -137, -36, null], "600 K": [-405, -214, -71, null], "900 K": [-459, -265, -102, null]}, "b": {"300 K": [-315, -137, -37, null], "600 K": [-405, -215, -72, null], "900 K": [-460, -266, -104, null]}, "c": {"300 K": [-315, -137, -37, null], "600 K": [-406, -215, -73, null], "900 K": [-460, -267, -105, null]}}, "conductivity_over_relaxation_time_1e18_per_ohm_m_s": {"300 K": [0.11, 1.1, 9.2, null], "600 K": [0.1, 1.0, 9.0, null], "900 K": [0.099, 0.98, 8.7, null]}, "conductivity_over_relaxation_time_by_axis_1e18_per_ohm_m_s": {"a": {"300 K": [0.11, 1.1, 9.1, null], "600 K": [0.1, 1.0, 8.9, null], "900 K": [0.099, 0.97, 8.6, null]}, "b": {"300 K": [0.11, 1.1, 9.0, null], "600 K": [0.1, 1.0, 8.8, null], "900 K": [0.097, 0.96, 8.6, null]}, "c": {"300 K": [0.11, 1.1, 9.5, null], "600 K": [0.11, 1.1, 9.3, null], "900 K": [0.1, 1.0, 9.0, null]}}, "fermi_level_above_the_conduction_band_bottom_eV": {"300 K": [-0.03, 0.06, 0.29, null], "600 K": [-0.11, 0.02, 0.28, null], "900 K": [-0.22, -0.03, 0.26, null]}, "conductivity_mass_in_electron_masses": {"300 K": [0.26, 0.26, 0.31, null], "600 K": [0.27, 0.27, 0.31, null], "900 K": [0.28, 0.29, 0.32, null]}, "seebeck_mass_in_electron_masses": {"300 K": [0.25, 0.25, 0.26, null], "600 K": [0.25, 0.25, 0.27, null], "900 K": [0.26, 0.26, 0.27, null]}, "highest_power_factor_over_relaxation_time_1e10_W_per_m_K2_s": {"300 K": 2.0, "600 K": 5.5, "900 K": 9.8}, "doping_at_that_power_factor_per_cm3": {"300 K": 1e+19, "600 K": 3e+19, "900 K": 5e+19}, "seebeck_coefficient_at_that_power_factor_microvolt_per_K": {"300 K": -132, "600 K": -135, "900 K": -140}, "gap_of_these_bands_eV": 2.93}, "structure": {"cell": {"a": 12.379, "b": 7.112, "c": 6.644}, "sites": [["Mg", "8b", 0.1739, 0.1601, 0], ["Cd", "4a", 0, 0.3201, 0.4829], ["Se", "4a", 0, 0.3205, 0.8823], ["S", "8b", 0.1735, 0.1604, 0.3684]], "relaxed_in": "r²SCAN+rVV10", "starting_structure": "a calculated one from the Alexandria database"}, "ground_state": {"method": "r²SCAN+rVV10", "program": "dft", "energy_above_hull_meV_per_atom": 59, "magnetic_order": "none"}, "notes_on_the_results": {"notes": ["The bands have a gap of 2.93 eV, against a gap of 2.99 eV without spin–orbit coupling.", "Within 0.3 eV of their bottom, the conduction bands have minima at Γ (one valley).", "A null Seebeck coefficient at one doping is where the Fermi level would lie over 0.5 eV beyond the gap, which wasn't calculated."]}, "run_times": {"this_property": ["r²SCAN single point, 2 runs (12 atoms): 8 s (36 k-points) and 43 s (128 k-points) on 4 vCPUs.", "r²SCAN single point with band energies, 2 runs (12 atoms, 36 k-points): 18 s (bands at 4 k-points) and 36 s (bands at 63 k-points) on 4 vCPUs (Intel Xeon).", "r²SCAN+SOC single point with band energies, 3 runs (12 atoms, 36 k-points): from 21 s (bands at 29 k-points) to 36 s (bands at 74 k-points) on 16 vCPUs (AMD EPYC), summing to 83 s.", "BoltzTraP2, band interpolation and Boltzmann transport (12 atoms, 20 bands, 115 irreducible k-points): 7 s on 4 vCPUs (AMD EPYC).", "BoltzTraP2, band interpolation and search for valleys (12 atoms, 20 bands, 115 irreducible k-points): 3 s on 4 vCPUs (AMD EPYC).", "Together these used 30 vCPU-minutes."]}}